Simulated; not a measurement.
{"formula": "CsZnH3", "space_group": "P2_1/c", "property": "phonon spectrum", "method": {"name": "harmonic phonons by finite displacements in r²SCAN", "program": "The DFT code for the forces and phonopy 4.13 for the interpolation, with our own scripts for the force constants and sums", "known_error": "In our tests of r²SCAN on insulators without moments, the highest optical frequency at Γ, without any longitudinal shift, was typically 1.3% from the measured one (91 crystals) and the entropy at 298 K 1.2% (62), with nine in ten within about 6 and 4%, but one soft polar mode was 30% too low."}, "notes": ["The force constants are from frozen waves at 8 distinct wavevectors, on a superlattice that is at least 11 Å across.", "The LO–TO splitting is from Born charges and ε∞ found by perturbation theory with r²SCAN.", "The sums over the modes are given whether or not the crystal survives to each temperature, and leave out anharmonicity and thermal expansion.", "An instability between the calculated wavevectors could be missed, as could a weak one to a uniform strain.", "The Debye temperature is that of a Debye spectrum with the same mean frequency, and can lie far from the usual one, which rests on the sound waves.", "The dispersion's lines are in the reciprocal axes of the conventional cell, and run from Γ up to the wave that doubles the primitive cell. A point with * is interpolated, which is least sure for the lowest branches, and can make a real mode imaginary. At ζ = 0 the longitudinal modes have their shift for that direction.", "Wavevectors q are in the reciprocal axes of the conventional cell.", "The remaining notes are on the crystal's structure and ground state.", "The gap in r²SCAN is typically 20 to 30% too narrow, by our tests."], "caution": "Some of these results are doubtful; see the notes after them.", "values": {"has_imaginary_modes": null, "highest_frequency_cm-1": 1691, "optical_frequencies_at_gamma_cm-1": [33, 34, 38, 46, 48, 49, 50, 53, 55, 66, 69, 76, 78, 79, 81, 88, 91, 91, 99, 202, 202, 318, 327, 331, 363, 442, 446, 447, 478, 519, 530, 576, 591, 606, 612, 659, 662, 714, 724, 735, 758, 994, 1001, 1137, 1137, 1172, 1173, 1384, 1385, 1604, 1622, 1644, 1652, 1657, 1660, 1683, 1687], "frequencies_at_zone_boundary_cm-1": {"q = (1/2, 0, 0)": [14, 24, 32, 32, 38, 46, 46, 47, 49, 51, 52, 57, 67, 69, 77, 79, 79, 85, 89, 91, 92, 99, 202, 202, 318, 326, 342, 364, 446, 447, 475, 477, 525, 532, 591, 608, 610, 647, 658, 674, 715, 724, 735, 759, 995, 998, 1136, 1137, 1173, 1206, 1384, 1385, 1605, 1620, 1643, 1652, 1657, 1666, 1684, 1691], "q = (0, 0, 1/2)": [20, 20, 23, 23, 41, 41, 42, 42, 50, 50, 51, 51, 62, 62, 79, 79, 79, 79, 94, 94, 104, 104, 202, 202, 322, 322, 352, 352, 446, 446, 462, 462, 525, 525, 590, 590, 609, 609, 660, 660, 729, 729, 759, 759, 998, 998, 1137, 1137, 1176, 1176, 1385, 1385, 1631, 1631, 1652, 1652, 1663, 1663, 1685, 1685], "q = (1/2, 0, 1/2)": [25, 25, 34, 34, 46, 46, 46, 46, 51, 51, 54, 54, 63, 63, 76, 76, 83, 83, 94, 94, 95, 95, 202, 202, 322, 322, 355, 355, 457, 457, 463, 463, 529, 529, 607, 607, 624, 624, 663, 663, 730, 730, 742, 742, 996, 996, 1137, 1137, 1190, 1190, 1385, 1385, 1631, 1631, 1631, 1631, 1662, 1662, 1688, 1688], "q = (0, 1/2, 1/2)": [29, 29, 39, 39, 40, 40, 48, 48, 51, 51, 61, 61, 64, 64, 78, 78, 80, 80, 88, 88, 96, 96, 203, 203, 345, 345, 354, 354, 446, 446, 463, 463, 499, 499, 589, 589, 669, 669, 674, 674, 729, 729, 737, 737, 1045, 1045, 1140, 1140, 1170, 1170, 1384, 1384, 1617, 1617, 1636, 1636, 1655, 1655, 1681, 1681], "q = (0, 1/2, 0)": [29, 29, 39, 39, 44, 44, 47, 47, 51, 51, 55, 55, 68, 68, 78, 78, 80, 80, 85, 85, 97, 97, 203, 203, 335, 335, 362, 362, 446, 446, 463, 463, 500, 500, 590, 590, 662, 662, 684, 684, 722, 722, 741, 741, 1047, 1047, 1140, 1140, 1169, 1169, 1384, 1384, 1614, 1614, 1639, 1639, 1654, 1654, 1681, 1681], "q = (1/2, 1/2, 1/2)": [36, 36, 40, 40, 41, 41, 50, 50, 54, 54, 58, 58, 66, 66, 77, 77, 79, 79, 88, 88, 97, 97, 202, 202, 347, 347, 355, 355, 439, 439, 464, 464, 503, 503, 597, 597, 669, 669, 685, 685, 728, 728, 738, 738, 1037, 1037, 1140, 1140, 1177, 1177, 1384, 1384, 1616, 1616, 1635, 1635, 1653, 1653, 1683, 1683], "q = (1/2, 1/2, 0)": [37, 37, 39, 39, 43, 43, 46, 46, 51, 51, 59, 59, 67, 67, 78, 78, 80, 80, 85, 85, 98, 98, 202, 202, 340, 340, 362, 362, 439, 439, 464, 464, 504, 504, 597, 597, 659, 659, 696, 696, 723, 723, 741, 741, 1036, 1036, 1140, 1140, 1177, 1177, 1385, 1385, 1613, 1613, 1639, 1639, 1651, 1651, 1683, 1683]}, "dispersion_cm-1": {"(ζ, 0, 0)": {"ζ = 0": [0, 0, 0, 33, 34, 38, 46, 48, 49, 50, 53, 55, 66, 69, 78, 79, 81, 88, 91, 91, 98, 99, 201, 202, 318, 327, 331, 363, 442, 446, 447, 478, 519, 529, 591, 606, 611, 659, 662, 665, 714, 724, 735, 758, 994, 1001, 1137, 1137, 1173, 1210, 1384, 1385, 1604, 1622, 1644, 1652, 1657, 1668, 1683, 1687], "ζ = 1/4*": [10, 14, 31, 33, 36, 37, 46, 48, 50, 51, 51, 56, 66, 68, 77, 78, 80, 88, 92, 92, 93, 99, 202, 202, 318, 326, 337, 364, 445, 446, 460, 477, 522, 531, 591, 607, 610, 651, 658, 672, 715, 724, 735, 759, 994, 999, 1137, 1137, 1172, 1208, 1384, 1385, 1604, 1621, 1642, 1651, 1658, 1666, 1685, 1689], "ζ = 1/2": [14, 24, 32, 32, 38, 46, 46, 47, 49, 51, 52, 57, 67, 69, 77, 79, 79, 85, 89, 91, 92, 99, 202, 202, 318, 326, 342, 364, 446, 447, 475, 477, 525, 532, 591, 608, 610, 647, 658, 674, 715, 724, 735, 759, 995, 998, 1136, 1137, 1173, 1206, 1384, 1385, 1605, 1620, 1643, 1652, 1657, 1666, 1684, 1691]}, "(0, ζ, 0)": {"ζ = 0": [0, 0, 0, 33, 34, 38, 46, 48, 49, 51, 53, 55, 69, 76, 76, 79, 80, 81, 88, 91, 91, 99, 201, 202, 318, 327, 331, 363, 442, 446, 447, 478, 519, 530, 576, 596, 612, 659, 662, 705, 714, 724, 735, 758, 1001, 1046, 1137, 1137, 1172, 1174, 1384, 1385, 1603, 1622, 1652, 1654, 1657, 1660, 1683, 1687], "ζ = 1/4*": [16, 26, 32, 37, 38, 38, 45, 45, 49, 51, 54, 58, 68, 73, 77, 79, 80, 80, 82, 89, 97, 98, 202, 202, 333, 335, 340, 357, 444, 447, 456, 469, 512, 514, 582, 594, 638, 664, 666, 700, 717, 725, 736, 750, 1020, 1050, 1138, 1139, 1170, 1172, 1384, 1385, 1608, 1617, 1644, 1651, 1654, 1656, 1682, 1684], "ζ = 1/2": [29, 29, 39, 39, 44, 44, 47, 47, 51, 51, 55, 55, 68, 68, 78, 78, 80, 80, 85, 85, 97, 97, 203, 203, 335, 335, 362, 362, 446, 446, 463, 463, 500, 500, 590, 590, 662, 662, 684, 684, 722, 722, 741, 741, 1047, 1047, 1140, 1140, 1169, 1169, 1384, 1384, 1614, 1614, 1639, 1639, 1654, 1654, 1681, 1681]}, "(0, 0, ζ)": {"ζ = 0": [0, 0, 0, 33, 34, 38, 47, 48, 49, 50, 53, 55, 66, 69, 78, 78, 79, 81, 88, 91, 99, 110, 201, 202, 318, 327, 339, 363, 442, 446, 447, 478, 519, 529, 589, 591, 606, 612, 659, 662, 724, 735, 758, 760, 994, 1001, 1137, 1137, 1173, 1179, 1384, 1385, 1622, 1644, 1650, 1652, 1657, 1666, 1683, 1687], "ζ = 1/4*": [10, 12, 22, 29, 31, 39, 44, 49, 50, 51, 51, 58, 60, 65, 78, 79, 79, 80, 90, 97, 98, 109, 202, 202, 319, 326, 343, 360, 445, 446, 450, 473, 521, 528, 589, 591, 606, 611, 660, 661, 725, 733, 759, 760, 995, 1000, 1137, 1137, 1174, 1178, 1384, 1385, 1625, 1639, 1650, 1653, 1659, 1665, 1684, 1686], "ζ = 1/2": [20, 20, 23, 23, 41, 41, 42, 42, 50, 50, 51, 51, 62, 62, 79, 79, 79, 79, 94, 94, 104, 104, 202, 202, 322, 322, 352, 352, 446, 446, 462, 462, 525, 525, 590, 590, 609, 609, 660, 660, 729, 729, 759, 759, 998, 998, 1137, 1137, 1176, 1176, 1385, 1385, 1631, 1631, 1652, 1652, 1663, 1663, 1685, 1685]}}, "density_of_states": {"bin_width_cm-1": 100, "percent_of_modes": [37, 0, 3, 7, 7, 6, 8, 7, 0, 0, 3, 7, 0, 3, 0, 0, 13]}, "mean_frequency_cm-1": 590, "mean_frequency_by_element_cm-1": {"Cs": 50, "Zn": 121, "H": 926}, "debye_temperature_of_the_mean_frequency_K": 1131, "widest_gap_cm-1": 227, "branch_groups": [{"branches": 22, "range_cm-1": [0, 112], "kinetic_energy_percent": {"Cs": 54, "Zn": 44}}, {"branches": 2, "range_cm-1": [201, 203], "kinetic_energy_percent": {"Zn": 98}}, {"branches": 4, "range_cm-1": [317, 364], "kinetic_energy_percent": {"H": 100}}, {"branches": 4, "range_cm-1": [439, 478], "kinetic_energy_percent": {"H": 96}}, {"branches": 2, "range_cm-1": [499, 532], "kinetic_energy_percent": {"H": 100}}, {"branches": 6, "range_cm-1": [576, 705], "kinetic_energy_percent": {"H": 98}}, {"branches": 4, "range_cm-1": [714, 767], "kinetic_energy_percent": {"H": 99}}, {"branches": 2, "range_cm-1": [994, 1051], "kinetic_energy_percent": {"H": 99}}, {"branches": 2, "range_cm-1": [1136, 1140], "kinetic_energy_percent": {"H": 100}}, {"branches": 2, "range_cm-1": [1169, 1210], "kinetic_energy_percent": {"H": 99}}, {"branches": 2, "range_cm-1": [1384, 1385], "kinetic_energy_percent": {"H": 100}}, {"branches": 6, "range_cm-1": [1603, 1669], "kinetic_energy_percent": {"H": 99}}, {"branches": 2, "range_cm-1": [1680, 1691], "kinetic_energy_percent": {"H": 100}}], "zero_point_energy_meV_per_atom": 109.7, "vibrational_free_energy_meV_per_atom": {"50 K": 108, "100 K": 104, "200 K": 87, "298 K": 65, "600 K": -33, "1000 K": -211}, "vibrational_entropy_J_per_K_mol_atoms": {"50 K": 6.0, "100 K": 11.8, "200 K": 19.3, "298 K": 24.8, "600 K": 37.0, "1000 K": 48.0}, "isochoric_heat_capacity_J_per_K_mol_atoms": {"50 K": 7.1, "100 K": 9.4, "200 K": 12.6, "298 K": 15.1, "600 K": 19.9, "1000 K": 22.6}, "isochoric_specific_heat_at_298_K_J_per_g_K": 0.375, "mean_on_site_force_constant_N_per_m": {"Cs": 23, "Zn": 164, "H": 65}, "rms_displacement_along_one_axis_at_298_K_Å": null, "rms_displacement_along_one_axis_at_0_K_Å": null, "rms_displacement_by_axis_at_298_K_Å": null}, "structure": {"cell": {"a": 6.742, "b": 5.517, "c": 12.015, "beta": 116.36}, "sites": [["Cs", "4e", 0.2255, 0.2459, 0.181], ["Zn", "4e", 0.3703, 0.6774, 0.968], ["H", "4e", 0.2746, 0.7348, 0.5614], ["H", "4e", 0.2759, 0.7302, 0.3277], ["H", "4e", 0.346, 0.1456, 0.461]], "relaxed_in": "r²SCAN", "starting_structure": "a calculated one from the Alexandria database"}, "ground_state": {"method": "r²SCAN", "program": "dft", "energy_above_hull_meV_per_atom": 0, "magnetic_order": "none"}, "notes_on_the_results": {"notes": ["The optical frequencies at Γ are without the shift of the longitudinal modes, which takes none above the highest.", "The zone's boundary is listed only where a wave doubles the cell. The softest mode there has 60% of its kinetic energy on Cs and 39% on Zn, and moves the atoms mostly along b.", "A mode at Γ or on the zone's boundary is too soft, beside the calculation's noise, to be sure of its frequency or that it's real, so the displacements are unsettled and may be far off, and the sums at 50 to 200 K are less sure than the rest."]}, "run_times": {"this_property": ["r²SCAN single point, 33 runs (20 atoms, 32 k-points): 13 to 22 s each on 4 vCPUs (AMD EPYC), summing to 9.0 min.", "r²SCAN single point, 106 runs (40 atoms, 16 k-points): 8 to 34 s each on 16 vCPUs, summing to 28 min.", "r²SCAN DFPT permittivity and Born charges with their ground state (20 atoms, 24 k-points, further k-points of its own for the field's response): 16 s on 16 vCPUs (Intel Xeon).", "phonopy, phonon spectrum and thermal properties from given force constants (20 atoms): 10 s on 4 vCPUs (Intel Xeon).", "phonopy, phonon density of states from given force constants (20 atoms): 3 s on 4 vCPUs (Intel Xeon).", "phonopy, phonon dispersion from given force constants (20 atoms): 1 s on 4 vCPUs (Intel Xeon).", "Together these used 8.2 vCPU-hours."]}}